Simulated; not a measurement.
{"series": "Mn on Si's site in 3C-SiC, at each charge, as a scatterer of heat", "what_changes": "the charge", "about": "These values are gathered from the members' own records, and the series may have further members that aren't given here. A pair of members is compared in the methods that have both. The methods disagree on it if two put it in opposite orders, each by more than any stated margin, and it's otherwise too close to tell if one is within that margin. Signs are counted likewise. A percentage is null where the mean size is within the margin. Agreement between methods doesn't show that they're right.", "quantities": [{"quantity": "the thermal resistivity that 1e20 defects per cm³ add at 300 K, in m K/kW", "methods_and_checks": ["Each value is from VASP's force constants in that method, our T-matrix for one defect, and phono3py's Boltzmann equation, with our own sum over the three lowest branches. HSE06 and PBEsol take part of their force constants from r²SCAN, so the three aren't independent. Scattering by free carriers is left out, and for dopants that give them the measured added resistivity is typically four times r²SCAN's. For other impurities r²SCAN's is typically off by a factor of 1.6, either way. Both missed our pass mark of 1.5. Defects nearly always lower the conductivity, so the tally of signs says little here."], "members": [{"member": "a charge of +1", "r²SCAN": 1.84, "HSE06": 1.92, "PBEsol": 1.99}, {"member": "a charge of 0", "note": "It's rough in r²SCAN and HSE06, for a reason that its own record gives.", "r²SCAN": 10.9, "HSE06": 10.1}], "agreement": {"all methods": {"on_each_member's_sign": {"agree": 2, "disagree": 0}, "on_each_pair's_order": {"agree": 1, "disagree": 0}}, "HSE06 against r²SCAN": {"on_each_member's_sign": {"agree": 2, "disagree": 0}, "on_each_pair's_order": {"agree": 1, "disagree": 0}, "mean_difference": -0.36, "mean_absolute_difference_as_percent_of_the_mean_size": 6.9, "mean_absolute_difference_in_changes_between_members_as_percent_of_their_mean_size": 9.7}}}, {"quantity": "the fall in the conductivity, as a mean over directions, at 300 K with 1e20 defects per cm³, in per cent", "methods_and_checks": ["Each value is from VASP's force constants in that method, our T-matrix for one defect, and phono3py's Boltzmann equation, with our own sum over the three lowest branches. HSE06 and PBEsol take part of their force constants from r²SCAN, so the three aren't independent. Scattering by free carriers is left out, and for dopants that give them the measured added resistivity is typically four times r²SCAN's. For other impurities r²SCAN's is typically off by a factor of 1.6, either way. Both missed our pass mark of 1.5. Defects nearly always lower the conductivity, so the tally of signs says little here."], "members": [{"member": "a charge of +1", "r²SCAN": 46.8, "HSE06": 49.8, "PBEsol": 48.0}, {"member": "a charge of 0", "note": "It's rough in r²SCAN and HSE06, for a reason that its own record gives.", "r²SCAN": 83.9, "HSE06": 84.0}], "agreement": {"margin": 1.0, "all methods": {"on_each_member's_sign": {"agree": 2, "disagree": 0}, "on_each_pair's_order": {"agree": 1, "disagree": 0}}, "HSE06 against r²SCAN": {"on_each_member's_sign": {"agree": 2, "disagree": 0}, "on_each_pair's_order": {"agree": 1, "disagree": 0}, "mean_difference": 1.55, "mean_absolute_difference_as_percent_of_the_mean_size": 2.4, "mean_absolute_difference_in_changes_between_members_as_percent_of_their_mean_size": 7.8}}}, {"quantity": "the guest's mean stiffness against being moved alone, as a change in per cent from that of the atom that it replaces", "methods_and_checks": ["Each value is from VASP's force constants in that method, our T-matrix for one defect, and phono3py's Boltzmann equation, with our own sum over the three lowest branches. HSE06 and PBEsol take part of their force constants from r²SCAN, so the three aren't independent. Scattering by free carriers is left out, and for dopants that give them the measured added resistivity is typically four times r²SCAN's. For other impurities r²SCAN's is typically off by a factor of 1.6, either way. Both missed our pass mark of 1.5."], "members": [{"member": "a charge of +1", "r²SCAN": -14.0, "HSE06": -22.0, "PBEsol": -12.0}, {"member": "a charge of 0", "note": "It's rough in r²SCAN and HSE06, for a reason that its own record gives.", "r²SCAN": -27.0, "HSE06": -32.0}], "agreement": {"margin": 2.0, "all methods": {"on_each_member's_sign": {"agree": 2, "disagree": 0}, "on_each_pair's_order": {"agree": 1, "disagree": 0}}, "HSE06 against r²SCAN": {"on_each_member's_sign": {"agree": 2, "disagree": 0}, "on_each_pair's_order": {"agree": 1, "disagree": 0}, "mean_difference": -6.5, "mean_absolute_difference_as_percent_of_the_mean_size": 31.7, "mean_absolute_difference_in_changes_between_members_as_percent_of_their_mean_size": 23.1}}}]}